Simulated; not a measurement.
{"formula": "Rb3Au2TlBi2", "space_group": "Pm", "property": "refractive index and optical absorption", "method": {"name": "r²SCAN with spin–orbit coupling, by independent particles, with the shift that would give HSE06's gap without the coupling, and without excitons, local fields or phonons", "program": "dft", "known_error": "In our tests it missed 15 measured gaps of compounds of Tl, Pb or Bi by 0.4 eV on average, mostly too low, and eight refractive indices were 4% too high."}, "notes": ["Each transition is smeared by 0.1 eV, which limits how well an onset is placed.", "The remaining notes are on the crystal's structure and ground state.", "Without spin–orbit coupling, the gap in r²SCAN+rVV10 of a compound of Pb, Bi or Po can be far wider than the real one, as it is in PbTe and Bi₂Te₃.", "With spin–orbit coupling a gap in r²SCAN+rVV10 is usually too narrow, so it needn't be nearer the real one than the gap without."], "caution": "Some of these results are doubtful; see the notes after them.", "values": {"refractive_index_at_long_wavelengths": 3.72, "electronic_permittivity": 13.8, "refractive_index_at_589_nm": 3.24, "refractive_index_at_589_nm_by_polarisation": {"at 20° from a": 2.55, "along b": 3.52, "at 42° from c": 3.56}, "birefringence_at_long_wavelengths": 0.646, "birefringence_at_589_nm": 1.01, "abbe_number": null, "onset_of_direct_absorption_at_1_per_μm_eV": 0.88, "onset_above_band_gap_eV": 0.81, "onset_of_direct_absorption_at_10_per_μm_eV": 1.06, "direct_absorption_at_589_nm_per_μm": 37, "efficiency_of_an_ideal_solar_cell_0.5_μm_thick_by_direct_absorption_percent": 0.1}, "structure": {"cell": {"a": 6.315, "b": 6.992, "c": 6.977, "beta": 111.71}, "sites": [["Rb", "1a", 0, 0, 0], ["Rb", "1a", 0.3659, 0, 0.6941], ["Rb", "1b", 0.0105, 0.5, 0.2612], ["Au", "2c", 0.4911, 0.2772, 0.1637], ["Tl", "1b", 0.653, 0.5, 0.582], ["Bi", "1a", 0.7528, 0, 0.4173], ["Bi", "1b", 0.2391, 0.5, 0.8298]], "relaxed_in": "r²SCAN+rVV10", "starting_structure": "a calculated one from the Open Quantum Materials Database"}, "ground_state": {"method": "r²SCAN+rVV10", "program": "dft", "energy_above_hull_meV_per_atom": 34, "magnetic_order": "none"}, "notes_on_the_results": {"notes": ["Every transition is moved up by 0.18 eV, which without the coupling would make the least direct gap 1.07 eV, as in HSE06. The coupling narrows r²SCAN's least direct gap by 0.19 eV, to 0.69 eV, which the shift makes 0.88 eV. It narrows r²SCAN's band gap by 0.12 eV, and the same change turns the 0.19 eV in HSE06 into 0.07 eV.", "The polarisations' onsets lie close together: their spread, from where one reaches 1 per μm to where all do, is 0.03 eV.", "Up to 8 eV, the mean ε₂, smoothed by 0.1 eV, has a peak of 14 at 1.3 eV.", "Light of 589 nm lies above the direct gap, so the index there is the real part of a complex one, which we haven't tested and which can change fast with the wavelength. The mean index doesn't rise from 656 nm to 486, where it is 3.40 and 3.05, so it has no Abbe number.", "Sunlight (AM1.5G) offers 69.0 mA/cm² above the band gap of 0.07 eV, of which a film 500 nm thick on a mirror, with no reflection at its front, absorbs 52.0 by direct transitions. With only the radiative loss of a perfect absorber with that gap, a film's efficiency would be 0.1%.", "Without the coupling, by the same functional and shift, absorption would reach 1 per μm at 1.14 eV, which is 0.95 eV above its band gap of 0.19 eV; at 589 nm the absorption would be 35 per μm and the index 3.75; a film's efficiency would be 0.6%.", "The coupling could be strong enough here to have inverted the bands, which this crystal's symmetry wouldn't show. If it has, this isn't an ordinary insulator's spectrum.", "The onsets share the error of HSE06's gap. In our tests on 27 semiconductors to which it gave under 1 eV, HSE06 missed the measured gap by 0.2 eV on average."]}, "run_times": {"this_property": ["r²SCAN single point, 2 runs (8 atoms): 19 s (36 k-points) and 43 s (150 k-points) on 4 vCPUs (Intel Xeon).", "r²SCAN single point with band energies (8 atoms, 90 k-points, bands at 161 k-points): 17 s on 16 vCPUs (Intel Xeon).", "r²SCAN single point with band energies (8 atoms, 90 k-points, bands at 26 k-points): 40 s on 4 vCPUs (Intel Xeon).", "HSE06 single point with band energies (8 atoms, 48 k-points, bands at 6 k-points): 43 s on 16 vCPUs (Intel Xeon).", "r²SCAN+SOC single point with band energies (8 atoms, 48 k-points, with a search for the band edges over many further k-points): 31 s on 16 vCPUs (Intel Xeon).", "r²SCAN+SOC ground state and band symmetries (8 atoms, 4×4×4 k-mesh): 81 s on 16 vCPUs (Intel Xeon).", "r²SCAN+SOC single point with independent-particle optics (8 atoms, 144 k-points, 1,152-point k-mesh for the optics, 206 bands): 13 min on 16 vCPUs (Intel Xeon).", "r²SCAN single point with independent-particle optics (8 atoms, 144 k-points, 1,152-point k-mesh for the optics, 103 bands): 2.5 min on 16 vCPUs (Intel Xeon).", "r²SCAN single point with independent-particle optics (8 atoms, 120 k-points, 60-point k-mesh for the optics, 103 bands, k·p interpolation between the k-points): 2.0 min on 4 vCPUs (Intel Xeon).", "Together these used 5.2 vCPU-hours."]}}